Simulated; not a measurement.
{"formula": "CuPuBr6", "space_group": "C2/m", "property": "band gap", "method": {"name": "HSE06, without phonons or spin–orbit coupling", "program": "dft", "known_error": "We have no test on such magnets, and in our tests on four magnetic dioxides of actinides HSE06 missed the measured gap by 0.3 eV on average."}, "notes": ["The least direct gap is taken within one spin.", "HSE06's band edges were sought on its k-mesh, at points where the ground state's bands lie at or near their edges, and where its own levels pointed to a narrower gap. So a place that symmetry doesn't fix is usually taken from those bands, and is only rough.", "Spin–orbit coupling, which is left out, splits a partly filled f shell, and may change this gap markedly.", "Coordinates of k are in the reciprocal axes of the conventional cell.", "The remaining notes are on the crystal's structure and ground state.", "r²SCAN binds monovalent Cu in halides too weakly against divalent Cu and the metal, by 0.3 to 0.5 eV for each Cu atom in our tests against measurement. So it makes the real CuCl, CuBr and CuI unstable, and halides with less Cu too stable.", "A partly filled 5f shell has several states in r²SCAN, and a calculation can end in one that is up to 0.1 eV per atom above the lowest, with another gap and another ranking of the magnetic orders.", "r²SCAN puts the filled 5f levels of plutonium too high and the empty ones too low, so the real gap may be much wider than r²SCAN's, as it was by 1.5 to 2 eV in our tests of three dioxides.", "r²SCAN+rVV10 can choose the wrong magnetic order, or give one to a crystal that really has none."], "caution": "The crystal's structure or ground state is in some doubt; see the notes after the results.", "values": {"band_gap_eV": 1.76, "gap_type": "between opposite spins", "valence_top_at": "near k = (0.5, 0, −0.6)", "conduction_bottom_at": "near k = (0.47, 0, −0.53)", "least_direct_gap_eV": 1.88, "least_direct_gap_at": "zone-boundary point k = (0.5, 0.5, −0.5)", "band_gap_with_spin_orbit_eV": null}, "structure": {"cell": {"a": 6.832, "b": 11.173, "c": 6.823, "beta": 111.24}, "sites": [["Cu", "2a", 0, 0, 0], ["Pu", "2d", 0, 0.5, 0.5], ["Br", "4i", 0.2665, 0, 0.7431], ["Br", "8j", 0.2142, 0.1594, 0.2249]], "relaxed_in": "r²SCAN+rVV10", "starting_structure": "a calculated one from the Alexandria database"}, "ground_state": {"method": "r²SCAN+rVV10", "program": "dft", "energy_above_hull_meV_per_atom": 41, "band_gap_eV": 0.68, "band_gap_with_spin_orbit_eV": 0.56, "magnetic_order": "ferrimagnetic"}, "notes_on_the_results": {"notes": ["The valence top is in the minority spin, and the conduction bottom in the other.", "At their nearest, the two edges' k-points lie 0.06 Å⁻¹ apart.", "HSE06 with spin–orbit coupling isn't set up here for magnets. The change that the coupling makes in r²SCAN+rVV10 would leave a gap of 1.64 eV, but what it does to this partly filled shell there needn't hold in HSE06.", "The remaining notes are on the crystal's structure and ground state.", "The ground state's moments on plutonium are the spins alone, without the orbital moments that spin–orbit coupling brings. The real moments on plutonium, and their order, may be quite different, or they may vanish."]}, "run_times": {"this_property": ["HSE06 single point with band energies, 2 runs (8 atoms, 30 k-points, bands at 9 k-points, spin-polarised): 6.2 to 7.2 min each on 16 vCPUs (Intel Xeon).", "PBEsol+U single point, 2 runs (8 atoms, 18 k-points, spin-polarised): 17 to 23 s each on 4 vCPUs (Intel Xeon).", "PBEsol+U search for the lowest filling of the orbitals (8 atoms, 18 k-points, spin-polarised, light settings): 44 s on 4 vCPUs (Intel Xeon).", "Together these used 3.7 vCPU-hours."]}}